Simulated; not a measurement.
{"formula": "ScNb2Ga2", "space_group": "P4/mbm", "property": "plasma frequency and Fermi velocity", "method": {"name": "r²SCAN", "program": "The DFT code and BoltzTraP2 26.3.1", "known_error": "In our tests on 28 metals, its plasma frequencies missed the measured ones by 13% in the median and were mostly too high, most of all in the magnets Fe and FeSn, at 1.7 and 2.6 times the measured."}, "notes": ["BoltzTraP2 interpolated the bands from 130 irreducible k-points. The sums over the Fermi surface are at 300 K, without spin–orbit coupling. The plasma frequency is Drude's, unscreened. All electrons are taken to have one mean free path λ, which isn't calculated. Correlations that make electrons heavier are left out.", "These are the figures of the magnetic order that is given, and can change much with that order."], "caution": "The crystal's structure or ground state is in some doubt; see the notes after the results.", "structure": {"cell": {"a": 7.09, "c": 3.506}, "sites": [["Sc", "2a", 0, 0, 0], ["Nb", "4h", 0.1717, 0.6717, 0.5], ["Ga", "4g", 0.3742, 0.8742, 0]], "relaxed_in": "r²SCAN", "starting_structure": "a calculated one from the Alexandria database"}, "values": {"plasma_frequency_eV": 3.37, "rms_fermi_velocity_1e5_m_per_s": 3.45, "resistivity_times_mean_free_path_1e-16_ohm_m2": 16.0, "lowest_plasma_frequency_eV": 2.61, "highest_plasma_frequency_eV": 4.53, "resistivity_times_mean_free_path_along_best_axis_1e-16_ohm_m2": 9.23, "resistivity_times_mean_free_path_along_worst_axis_1e-16_ohm_m2": 25.2, "spin_polarisation_of_current_percent": 11}, "ground_state": {"method": "r²SCAN", "program": "dft", "energy_above_hull_meV_per_atom": 113, "magnetic_order": "ferromagnetic"}, "notes_on_the_results": {"notes": ["The plasma frequency is 2.61 eV in the ab plane and 4.53 along c, with a root mean square of 3.37.", "The resistivity times λ is 25.2 × 10⁻¹⁶ Ω m² in the ab plane and 9.23 along c, with a harmonic mean of 16.0.", "The mean plasma frequency is 2.52 eV for the majority spin and 2.25 eV for the minority spin, which add in squares. In these sums the two spins have 0.36 and 0.29 states per eV and atom, with root-mean-square velocities of 3.47 and 3.43 × 10⁵ m/s. With one relaxation time, the current's spin polarisation is 11%, in favour of the majority spin.", "The remaining notes are on the crystal's structure and ground state.", "DFT often gives a metal weak moments that the real one lacks, so this one's may not be real."]}, "run_times": {"this_property": ["r²SCAN single point with band energies, 3 runs (10 atoms, 504 k-points, spin-polarised): from 21 s (bands at 130 k-points) to 29 s (bands at 320 k-points) on 16 vCPUs, summing to 75 s.", "BoltzTraP2, band interpolation and Boltzmann transport, 2 runs (10 atoms): 8 s (15 bands, 54 irreducible k-points) and 9 s (16 bands, 130 irreducible k-points) on 4 vCPUs (AMD EPYC).", "Together these used 21 vCPU-minutes."]}}